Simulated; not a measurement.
{"material": "amorphous SiO₂/largely crystalline HfO₂ with an oxide layer of 75% Na and 25% Ta", "family": "dipole layers between amorphous silica and largely crystalline hafnia", "design": {"dopant": "Na", "codopant": "Ta", "share": 25}, "added_cations_1e14_per_cm2": {"Na": 5.44, "Ta": 1.81}, "method": "Learned potentials made this structure. NEP89 quenched the two films, and PET-MAD relaxed them, and then, with every mass set to 25 u, melted the middle of the stack at 5000 K, held it at 3200 K for 4.5 ps, cooled it to 1400 K in 9 ps and then to 100 K, and relaxed it. r²SCAN at 500 eV (PAW, Γ point, dipole correction) then relaxed it for up to 12 steps, towards 0.12 eV/Å. Atoms tagged 0 stayed where the potentials put them, and those tagged 2 moved as one body. The undoped stacks' and crystalline oxides' values were calculated beforehand in the DFT code, with the same PAW files. A threshold shift is the vacuum step of a blank, which is the same stack with a layer of HfO₂, less this stack's.", "check_against_measurements": "This method missed its check: for six elements, differences between mean shifts were 0.32 V off, where 0.25 was allowed and predicting no change gives 0.44. That supports a large change's direction, and not its size. The other quantities are unchecked. No measured shift was compared for Na.", "limits": "There is no silicon channel, gate metal or fixed charge, and the layer was put at the interface by hand. The potentials have no explicit long-range electrostatics. PET-MAD's energies favour large dipoles more than r²SCAN's do, so it probably exaggerates differences between layers. The slab's free faces can set its gap. The melt's height is fixed by an assumed volume for each oxide, which the added thickness mostly repeats.", "note": "This is one small glass. Its step scatters from glass to glass by 0.6 to 1.2 V, depending on the layer, so only the mean of many is a prediction. A state's shares are as the DFT code divides it among the atoms, and another division would give other shares.", "zero_of_the_shifts": "The blank only adds HfO₂ to HfO₂, which should shift nothing, yet its vacuum step lies 0.26 ± 0.05 V from that of the stack with no layer, for an unknown cause. So the zero of these shifts is unsure by about that much, and those from the blank were mostly more negative than the measured ones.", "threshold_shift_of_all_cells_V": {"mean": -1.334, "standard_error": 0.088, "cells": 127, "mean_from_the_stack_with_no_layer": -1.066}, "r2SCAN": {"vacuum_step_hafnia_less_silica_eV": -0.421, "slab_gap_eV": 3.862, "highest_filled_state_shares": {"O": 0.96, "Si": 0.0, "Hf": 0.04, "Na": 0.0, "Ta": 0.0}, "lowest_empty_state_shares": {"O": 0.43, "Si": 0.01, "Hf": 0.22, "Na": 0.02, "Ta": 0.32}, "threshold_shift_V": -1.041, "largest_force_left_eV_per_angstrom": 0.116, "dopants": {"Na": {"effective_coordination_number": 3.79, "oxygen_bond_angstrom": 2.387, "share_of_its_oxygens_on_Si": 0.43, "share_of_its_oxygens_on_Hf": 0.7}, "Ta": {"effective_coordination_number": 4.78, "oxygen_bond_angstrom": 1.916, "share_of_its_oxygens_on_Si": 0.0, "share_of_its_oxygens_on_Hf": 1.0}}, "Si_O_Si_bridges": 45, "oxygens_on_one_Si": 6, "O_O_bonds": 0}, "structure_from_the_learned_potentials": {"cell_angstrom": [10.5, 10.5, 29.0], "elements": "O Si O O O O O O O O O O O Si Si Si O O Si Si O O O O Si Si O Si Si O Si O Si O O O O Si O Si Si O O O Si O O O O O Si O O O O O O O Si O Si O Si O O Si Si Si Si O O O Hf O O Hf Hf O O O O O O O O O O O O Hf O O O Hf O Hf O O O O O O Hf O Hf O O Hf Hf Hf O O Hf O O O Hf Hf O O O O Hf O Hf Hf O Hf O Hf O Hf O O Hf Hf O O O Hf O O O Hf Na Na Na O O O Na Na O Ta O O Ta Na O O", "tags": "0110011100010000110011011111000110010011100000101001011000011110001100111112112222211121222111121121222111221121222211221121212211222112221112121111111111111111", "positions_angstrom": [[9.02, 7.674, 6.259], [8.622, 8.725, 12.413], [3.307, 6.403, 10.981], [6.569, 7.898, 8.869], [5.704, 0.952, 7.911], [3.51, 9.068, 12.538], [7.24, 2.388, 16.073], [2.642, 1.857, 9.695], [7.184, 9.766, 6.321], [5.627, 4.313, 5.693], [6.888, 3.154, 7.578], [1.192, 2.958, 11.604], [9.786, 10.264, 6.219], [10.114, 6.482, 6.597], [3.222, 9.884, 6.539], [6.782, 3.162, 5.95], [9.521, 7.343, 12.801], [1.572, 7.495, 13.467], [4.653, 4.762, 6.959], [9.652, 3.538, 6.234], [4.843, 5.309, 12.913], [0.918, 7.364, 10.851], [3.261, 10.345, 8.091], [5.691, 5.734, 10.522], [4.781, 5.85, 14.447], [2.006, 6.49, 10.018], [2.181, 9.954, 10.47], [0.511, 6.975, 12.376], [9.175, 4.836, 8.856], [6.327, 1.685, 5.459], [5.993, 0.391, 6.387], [7.154, 10.471, 9.968], [3.413, 10.277, 11.504], [0.166, 2.249, 6.092], [3.303, 5.57, 6.534], [0.553, 5.317, 12.381], [5.41, 5.811, 7.925], [2.508, 6.942, 6.951], [4.792, 0.034, 10.771], [4.396, 5.266, 11.373], [7.656, 9.006, 9.537], [2.224, 7.022, 8.544], [3.272, 8.268, 6.459], [9.987, 6.098, 8.189], [8.67, 9.215, 6.75], [1.891, 0.118, 5.918], [8.308, 8.325, 10.836], [4.352, 3.371, 7.795], [5.847, 2.36, 9.97], [10.084, 5.055, 5.787], [0.534, 0.724, 6.622], [9.603, 4.304, 10.354], [1.067, 7.062, 6.24], [3.033, 1.254, 12.218], [4.067, 4.749, 15.38], [8.748, 9.251, 8.371], [8.274, 3.358, 5.378], [9.363, 3.619, 7.817], [5.638, 2.512, 8.384], [3.734, 3.768, 11.213], [6.176, 0.952, 10.826], [3.974, 7.274, 14.443], [0.545, 4.343, 11.066], [4.597, 10.316, 5.819], [0.81, 0.624, 8.251], [6.348, 6.304, 9.125], [2.718, 2.509, 11.167], [2.901, 8.351, 13.869], [2.168, 0.381, 9.141], [7.698, 5.417, 9.12], [9.435, 10.032, 12.731], [1.512, 4.942, 9.918], [3.661, 10.172, 16.442], [0.176, 9.001, 19.907], [3.464, 8.82, 19.96], [1.883, 0.868, 23.189], [0.665, 2.057, 16.99], [8.914, 4.015, 14.334], [3.632, 7.266, 23.621], [3.632, 10.073, 23.562], [7.131, 10.075, 23.57], [7.134, 2.017, 23.62], [3.633, 4.824, 23.567], [7.134, 3.626, 20.017], [5.052, 3.225, 17.938], [5.123, 10.431, 18.016], [8.873, 4.87, 21.613], [0.849, 8.684, 16.951], [8.882, 7.592, 21.806], [8.882, 0.87, 23.192], [5.381, 10.118, 21.608], [7.566, 1.016, 18.842], [2.296, 0.911, 17.433], [8.727, 10.035, 19.501], [5.304, 9.642, 15.25], [1.883, 6.118, 23.194], [8.77, 6.324, 16.196], [5.048, 6.48, 19.112], [8.872, 10.119, 21.608], [9.558, 3.551, 17.401], [7.131, 4.826, 23.575], [5.382, 4.87, 21.613], [5.384, 0.869, 23.193], [1.747, 2.791, 15.426], [5.187, 8.482, 18.891], [8.393, 9.26, 15.524], [3.633, 2.014, 23.62], [0.134, 3.455, 22.094], [1.769, 8.321, 18.792], [1.873, 4.618, 19.506], [1.88, 4.866, 21.611], [6.302, 6.183, 14.882], [3.635, 8.704, 22.091], [1.884, 2.34, 21.802], [5.383, 7.591, 21.808], [1.88, 10.115, 21.606], [5.461, 4.636, 19.412], [8.15, 4.156, 16.036], [0.131, 10.074, 23.559], [0.134, 7.266, 23.62], [3.651, 3.835, 20.001], [0.167, 3.623, 19.944], [0.133, 8.703, 22.09], [10.014, 0.521, 18.017], [7.133, 3.46, 22.097], [8.87, 4.331, 19.312], [7.134, 7.268, 23.622], [3.634, 3.455, 22.093], [3.496, 8.497, 17.518], [6.669, 8.303, 15.103], [0.135, 2.015, 23.619], [8.882, 6.12, 23.197], [5.385, 2.342, 21.808], [7.082, 8.806, 19.875], [6.182, 1.597, 17.549], [5.384, 6.119, 23.198], [8.883, 2.343, 21.806], [0.132, 4.824, 23.565], [9.218, 6.23, 19.145], [3.459, 3.178, 16.408], [1.724, 6.41, 18.852], [1.883, 7.589, 21.804], [8.872, 8.711, 17.965], [7.132, 8.709, 22.094], [0.883, 0.502, 13.491], [3.068, 0.769, 19.851], [5.191, 1.026, 13.875], [2.528, 9.573, 14.834], [6.446, 7.824, 17.231], [6.612, 1.337, 12.28], [7.814, 5.624, 12.952], [0.611, 4.45, 14.451], [7.225, 8.407, 13.198], [8.083, 6.928, 17.75], [4.528, 1.578, 15.958], [10.417, 0.8, 15.528], [9.904, 9.764, 16.541], [8.362, 1.385, 13.68], [2.006, 3.56, 17.827], [7.237, 5.076, 17.961]]}, "structure_after_r2SCAN": {"cell_angstrom": [10.5, 10.5, 29.0], "elements": "O Si O O O O O O O O O O O Si Si Si O O Si Si O O O O Si Si O Si Si O Si O Si O O O O Si O Si Si O O O Si O O O O O Si O O O O O O O Si O Si O Si O O Si Si Si Si O O O Hf O O Hf Hf O O O O O O O O O O O O Hf O O O Hf O Hf O O O O O O Hf O Hf O O Hf Hf Hf O O Hf O O O Hf Hf O O O O Hf O Hf Hf O Hf O Hf O Hf O O Hf Hf O O O Hf O O O Hf Na Na Na O O O Na Na O Ta O O Ta Na O O", "tags": "0110011100010000110011011111000110010011100000101001011000011110001100111112112222211121222111121121222111221121222211221121212211222112221112121111111111111111", "positions_angstrom": [[9.02, 7.674, 6.259], [8.481, 8.655, 12.496], [3.273, 6.46, 10.947], [6.569, 7.898, 8.869], [5.704, 0.952, 7.911], [3.453, 9.11, 12.54], [6.623, 2.775, 15.946], [2.66, 1.868, 9.668], [7.184, 9.766, 6.321], [5.627, 4.313, 5.693], [6.888, 3.154, 7.578], [1.191, 2.953, 11.559], [9.786, 10.264, 6.219], [10.114, 6.482, 6.597], [3.222, 9.884, 6.539], [6.782, 3.162, 5.95], [9.476, 7.328, 12.825], [1.566, 7.441, 13.422], [4.653, 4.762, 6.959], [9.652, 3.538, 6.234], [4.711, 5.439, 12.93], [0.847, 7.376, 10.826], [3.261, 10.345, 8.091], [5.678, 5.76, 10.54], [4.493, 5.896, 14.484], [1.957, 6.508, 10.013], [2.148, 9.992, 10.487], [0.455, 6.97, 12.351], [9.175, 4.836, 8.856], [6.327, 1.685, 5.459], [5.993, 0.391, 6.387], [7.147, 10.477, 9.96], [3.403, 10.317, 11.507], [0.166, 2.249, 6.092], [3.303, 5.57, 6.534], [0.506, 5.316, 12.369], [5.41, 5.811, 7.925], [2.508, 6.942, 6.951], [4.758, -0.008, 10.704], [4.346, 5.327, 11.367], [7.647, 9.006, 9.548], [2.224, 7.022, 8.544], [3.272, 8.268, 6.459], [9.987, 6.098, 8.189], [8.67, 9.215, 6.75], [1.891, 0.118, 5.918], [8.213, 8.312, 10.887], [4.352, 3.371, 7.795], [5.829, 2.348, 9.969], [10.084, 5.055, 5.787], [0.534, 0.724, 6.622], [9.59, 4.281, 10.339], [1.067, 7.062, 6.24], [3.084, 1.312, 12.192], [3.503, 4.919, 15.261], [8.748, 9.251, 8.371], [8.274, 3.358, 5.378], [9.363, 3.619, 7.817], [5.638, 2.512, 8.384], [3.724, 3.818, 11.194], [6.127, 0.923, 10.813], [3.956, 7.47, 14.487], [0.522, 4.338, 11.067], [4.597, 10.316, 5.819], [0.81, 0.624, 8.251], [6.348, 6.304, 9.125], [2.723, 2.54, 11.135], [2.775, 8.451, 13.855], [2.168, 0.381, 9.141], [7.698, 5.417, 9.12], [9.254, 9.979, 12.838], [1.481, 4.96, 9.917], [3.182, 10.495, 16.328], [-0.408, 9.358, 19.824], [2.881, 9.195, 19.879], [1.272, 1.241, 23.123], [0.018, 2.458, 16.89], [8.434, 4.418, 14.307], [3.021, 7.64, 23.555], [3.021, 10.446, 23.496], [6.52, 10.448, 23.503], [6.523, 2.39, 23.554], [3.022, 5.197, 23.501], [6.516, 3.964, 19.944], [4.45, 3.548, 17.87], [4.613, 10.754, 17.882], [8.262, 5.244, 21.547], [0.281, 9.015, 16.874], [8.27, 7.965, 21.739], [8.271, 1.243, 23.126], [4.77, 10.492, 21.542], [7.025, 1.395, 18.748], [1.801, 1.323, 17.21], [8.152, 10.398, 19.436], [4.868, 9.946, 15.111], [1.272, 6.491, 23.128], [8.27, 6.763, 16.197], [4.49, 6.837, 19.048], [8.261, 10.492, 21.541], [8.931, 3.908, 17.328], [6.52, 5.199, 23.509], [4.771, 5.243, 21.546], [4.773, 1.242, 23.127], [1.11, 3.182, 15.344], [4.603, 8.822, 18.818], [7.759, 9.729, 15.468], [3.021, 2.388, 23.553], [-0.478, 3.828, 22.027], [1.2, 8.666, 18.723], [1.261, 4.958, 19.444], [1.269, 5.239, 21.545], [5.986, 6.039, 15.072], [3.024, 9.077, 22.024], [1.272, 2.713, 21.736], [4.772, 7.964, 21.742], [1.269, 10.488, 21.54], [4.859, 4.976, 19.345], [7.469, 4.591, 15.882], [-0.481, 10.447, 23.493], [-0.478, 7.64, 23.553], [3.04, 4.194, 19.93], [-0.44, 3.962, 19.885], [-0.478, 9.076, 22.023], [9.473, 0.878, 17.929], [6.522, 3.833, 22.03], [8.268, 4.642, 19.218], [6.523, 7.641, 23.556], [3.022, 3.828, 22.027], [2.938, 8.852, 17.447], [6.177, 8.551, 15.085], [-0.477, 2.388, 23.552], [8.27, 6.494, 23.13], [4.774, 2.715, 21.741], [6.505, 9.158, 19.792], [5.633, 1.964, 17.461], [4.773, 6.492, 23.131], [8.272, 2.716, 21.739], [-0.48, 5.198, 23.498], [8.704, 6.539, 19.084], [2.83, 3.383, 16.358], [1.193, 6.761, 18.793], [1.272, 7.962, 21.738], [8.283, 9.092, 17.89], [6.521, 9.082, 22.027], [0.612, 0.574, 13.539], [2.488, 1.134, 19.767], [5.135, 1.524, 13.969], [2.181, 9.654, 14.723], [5.887, 8.149, 17.125], [6.496, 1.284, 12.288], [7.42, 5.844, 12.829], [0.049, 5.023, 14.612], [7.09, 8.255, 13.268], [7.541, 7.274, 17.755], [4.012, 1.884, 15.842], [9.883, 1.111, 15.435], [9.338, 10.101, 16.474], [8.157, 1.277, 13.743], [1.385, 3.872, 17.779], [6.66, 5.461, 17.934]]}, "run_times": ["melt and quench of 2 cells with the learned potential PET-MAD, 64 runs (160 atoms): 1,994 to 6,026 s each on 4 vCPUs (AMD EPYC, Intel Xeon).", "r²SCAN relaxation, 127 runs (160 atoms): 106 to 1,113 s each on 16 vCPUs (AMD EPYC, Intel Xeon).", "HSE06 single point, 4 runs (160 atoms): 590 to 739 s each on 16 vCPUs (AMD EPYC, Intel Xeon)."]}